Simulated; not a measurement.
{"material": "amorphous La₄₀Sr₃₅Zr₁₇Hf₈ oxide", "nominal_atomic_percent": {"Hf": 3.27, "La": 16.33, "O": 59.18, "Sr": 14.29, "Zr": 6.94}, "how_its_cells_were_made": "The learned potential PET-MAD-S 1.6 cooled 6 melts of about 98 atoms (starting temperature 3900 to 4500 K) at 85 to 99 K/ps, with its pressure corrected to DFT's, to 45% of their starting temperature, and then to 300 K in a few ps. VASP, in r²SCAN+rVV10 without spin, then relaxed each glass's atoms and volume at 0 K. Springs kept the hot anions from pairing. So fast a quench leaves more disorder than a real glass has, and the composition may really crystallise or unmix.", "cell": "Number 3 of 6. One cell's values scatter about the glass's.", "atoms_in_the_cell": {"Hf": 3, "La": 16, "O": 58, "Sr": 14, "Zr": 7}, "structure": {"method": "A learned potential's quench, last relaxed in r²SCAN+rVV10 by our DFT code.", "cubic_cell_side_angstrom": 11.911, "positions_angstrom": {"Hf": [[9.68, 0.85, 9.85], [10.33, 2.79, 3.11], [4.45, 5.44, 5.02]], "La": [[4.02, 11.1, 8.07], [6.72, 2.9, 9.18], [2.64, 8.42, 4.92], [7.82, 5.27, 2.68], [10.81, 3.58, 11.68], [0.95, 5.11, 5.26], [1.45, 2.63, 9.06], [10.01, 2.36, 6.47], [10.53, 8.13, 4.95], [10.3, 11.46, 1.37], [9.67, 10.54, 7.42], [4.3, 5.75, 8.34], [7.49, 2.09, 0.74], [7.62, 11.74, 3.69], [1.02, 0.01, 5.89], [7.89, 6.99, 8.25]], "O": [[11.62, 9.81, 6.29], [11.47, 1.93, 4.62], [11.55, 1.44, 10.64], [4.96, 4.26, 6.61], [6.13, 6.69, 6.86], [3.59, 9.65, 0.4], [3.18, 9.71, 3.23], [6.77, 9.55, 3.08], [6.16, 10.5, 6.95], [2.25, 0.95, 7.53], [6.2, 0.5, 1.79], [5.25, 10.02, 9.99], [11.8, 4.33, 9.67], [6.4, 5.35, 9.59], [8.87, 2.67, 10.26], [7.32, 7.19, 1.33], [4.59, 7.33, 4.24], [10.14, 10.57, 9.78], [9.54, 10.12, 3.4], [6.06, 4.81, 4.01], [1.47, 3.34, 11.89], [8.07, 0.2, 8.76], [0.54, 11.22, 0.42], [5.75, 2.0, 11.07], [2.48, 9.84, 9.47], [11.68, 6.64, 6.56], [8.85, 0.37, 11.65], [2.44, 0.91, 10.54], [4.88, 7.16, 11.55], [8.48, 7.25, 3.96], [11.16, 5.8, 0.26], [1.6, 7.05, 1.09], [11.49, 7.09, 9.33], [9.24, 3.72, 1.59], [0.72, 7.2, 3.94], [9.09, 1.22, 2.62], [2.89, 6.33, 6.29], [10.92, 0.78, 8.0], [2.65, 10.08, 6.5], [11.8, 4.49, 3.04], [5.9, 0.79, 5.08], [11.63, 1.85, 1.64], [6.51, 4.57, 0.61], [8.96, 9.62, 0.66], [3.03, 4.24, 4.35], [5.32, 1.24, 7.97], [0.09, 3.89, 7.06], [2.53, 0.96, 4.56], [8.83, 8.48, 6.7], [10.54, 7.79, 2.12], [7.96, 7.6, 10.47], [9.19, 5.11, 7.76], [2.91, 7.23, 9.47], [9.17, 3.7, 4.48], [3.18, 4.11, 9.57], [8.72, 0.17, 5.88], [2.98, 1.27, 1.43], [7.73, 2.48, 7.12]], "Sr": [[4.5, 0.03, 11.72], [7.39, 4.52, 5.99], [1.71, 2.62, 3.11], [4.94, 8.27, 2.02], [4.02, 2.16, 6.06], [1.58, 9.4, 1.55], [10.25, 7.91, 11.3], [1.26, 8.24, 7.93], [6.6, 8.54, 5.39], [7.68, 10.25, 10.63], [4.01, 3.49, 11.79], [1.44, 5.83, 10.85], [4.21, 11.87, 3.25], [0.62, 11.21, 9.79]], "Zr": [[6.89, 0.49, 6.88], [6.63, 6.29, 11.46], [1.31, 1.29, 0.28], [3.82, 8.77, 10.57], [11.1, 5.46, 8.15], [0.02, 6.35, 2.06], [8.49, 8.65, 2.37]]}}, "density": {"method": "The volume that VASP's r²SCAN+rVV10 gave after the learned potential's quench.", "known_error": "It was 4% from the measured density (root mean square) in 45 oxide glasses and dense films.", "g_per_cm3": 5.46}, "thermal_conductivity": {"method": "Calculated by the harmonic theory of Allen and Feldman, in r²SCAN+rVV10 without spin, by our plane-wave PAW DFT code. That relaxed the cell's atoms again at its volume, to 0.003 eV/Å, and found its force constants by perturbation theory, at 500 eV and Γ. They were interpolated to 4×4×4 wavevectors, with the long-ranged forces of the Born charges. A mode's diffusivity sums its couplings to the others by the heat flux, and we gave that sum's delta function a Gaussian's standard deviation of 0.85 meV, which is four spacings of the lower half of the modes. The modes have Bose–Einstein statistics, and the structure is frozen at every temperature. Anharmonicity, the long free paths of sound waves, any electrons' heat and a film's interfaces are left out.", "known_error": "It usually reads low, and it failed its check on films. For about 55 bulk oxide glasses at room temperature, it gave a median 0.8 of the measured value, and 0.65 to 1.1 for eight in ten. About a quarter of those were measured as diffusivities, which we multiplied by our own heat capacities. For 19 oxide and nitride films the median was 0.8 too, but that range was 0.5 to 1.6, and it predicted the changes between one laboratory's films no better than assuming none. In–Zn and In–Ga–Zn oxides read 0.45 to 0.75, and no oxide of Hf or Zr could be checked. Other temperatures are nearly unchecked, and the cold values can be much lower still, as Si₃N₄'s was at 100 K.", "cautions": ["Some of these results are doubtful; see the notes after them."], "at_300_k_w_per_m_k": 0.652, "along_x_y_and_z_at_300_k_w_per_m_k": [0.639, 0.62, 0.697], "by_temperature_w_per_m_k": {"100 K": 0.38, "150 K": 0.494, "200 K": 0.569, "250 K": 0.619, "300 K": 0.652, "400 K": 0.691, "500 K": 0.712, "600 K": 0.724}, "notes_on_the_results": {"cautions": ["In this cell, the Bragg reflections are near or over our limit for a glass, so there may be some crystalline order."]}}, "dielectric_response": {"method": "Perturbation theory in r²SCAN+rVV10 by our DFT code, on a shifted 2×2×2 mesh, with the ions' part from the harmonic modes at Γ. One soft mode can dominate that part in a cell.", "known_error": "These weren't themselves checked against measurements. In 356 oxide cells both constants were a median 2% above those of a method in VASP, whose static constant erred by about 25% against measured oxides. That one was 1.6 to 1.8 times too high for five of nine films with much La or Zr, and only 0.4 to 0.6 of the four highest measured constants, those of Nb₂O₅, SrTa₂O₆, LaLuO₃ and a bismuth borate.", "electronic_dielectric_constant": 3.77, "static_dielectric_constant": 16.6, "mean_born_charges_e": {"Hf": 4.7, "La": 3.93, "O": -2.47, "Sr": 2.48, "Zr": 4.48}}, "run_times": ["r²SCAN+rVV10 relaxation, perturbation theory with a field and Allen–Feldman sums in our DFT code (98 atoms): 856 s on 16 vCPUs (AMD EPYC)."]}